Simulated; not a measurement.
{"formula": "Ti5Rh6Ge", "space_group": "P2/m", "property": "relaxed structure and formation energy", "method": {"name": "r²SCAN", "program": "dft", "known_error": "On alloys and other crystals with few anions or none in our tests, it missed measured formation enthalpies by 0.05 eV per atom and volumes by 1.5% on average. Its competing phases and elements may have used any of our builds. Put on one zero, their energies agreed within 0.13 meV per atom in nine of ten, but about one magnetic run in fifty ended in another state."}, "notes": ["The hull is built from a list of measured and predicted phases of these elements, in the same method. Most of those were relaxed by a learned potential and then loosely by DFT, which in a few left the potential's cell as it was.", "In our tests the cohesive energies of 22 transition metals missed by 0.4 eV per atom on average, and a compound carries its elements' errors in proportion.", "The states at the Fermi level are averaged over about 0.1 eV.", "A label such as Ti1 counts that element's sites, in the structure's order.", "The formation energy is relative to ω-Ti (lower in r²SCAN than its usual form), fcc Rh and diamond Ge.", "Our list of phases has no other structure of this formula, so none was compared.", "r²SCAN can give a metal moments that are too large, or that the real one lacks, and can choose the wrong order."], "structure": {"cell": {"a": 4.455, "b": 5.878, "c": 6.786, "beta": 101.57}, "sites": [["Ti", "1a", 0, 0, 0], ["Ti", "2m", 0.3612, 0, 0.6494], ["Ti", "2n", 0.366, 0.5, 0.6537], ["Rh", "2j", 0.5, 0.2486, 0], ["Rh", "4o", 0.1173, 0.2511, 0.3144], ["Ge", "1b", 0, 0.5, 0]], "relaxed_in": "r²SCAN", "before_relaxation": {"source": "a calculated one from the Alexandria database", "space_group": "P2/m", "cell": {"a": 4.493, "b": 5.864, "c": 6.871, "beta": 101.44}, "sites": [["Ti", "1a", 0, 0, 0], ["Ti", "2m", 0.3518, 0, 0.6554], ["Ti", "2n", 0.3514, 0.5, 0.6604], ["Rh", "2j", 0.5, 0.2484, 0], ["Rh", "4o", 0.1337, 0.2509, 0.3195], ["Ge", "1b", 0, 0.5, 0]]}}, "values": {"formation_energy_eV_per_atom": -0.817, "energy_above_hull_meV_per_atom": 23, "cohesive_energy_eV_per_atom": 5.81, "band_gap_eV": 0.0, "states_at_fermi_level_per_eV_per_atom": 0.35, "unenhanced_sommerfeld_coefficient_mJ_per_K2_per_mol_of_atoms": 0.82, "density_g_per_cm3": 8.86, "volume_Å3_per_atom": 14.51, "magnetic_order": "antiferromagnetic", "kind_of_order_is_decided_in_this_method": true, "net_moment_μB_per_formula_unit": 0.0, "dimensions_of_bonding": 3, "is_polar": false, "nearest_neighbours_Å": {"Rh–Ge": 2.55, "Ti–Rh": 2.56, "Ti–Ti": 2.58}, "neighbours": {"Ti1": "8 Rh (4 at 2.56 and 4 at 2.66 Å), 2 Ge at 2.94 Å and 4 Ti (2 at 3.13 and 2 at 3.32 Å)", "Ti2": "6 Ti (1 at 2.58 and 5 at 2.94 to 3.44 Å) and 8 Rh (2 at 2.64, 2 at 2.72 and 4 at 2.75 Å)", "Ti3": "3 Ti (1 at 2.60 and 2 at 2.94 Å), 8 Rh at 2.65 to 2.77 Å and 1 Ge at 3.12 Å", "Rh1": "6 Ti (2 at 2.66, 2 at 2.74 and 2 at 2.75 Å), 2 Ge at 2.67 Å and 6 Rh at 2.92 to 3.12 Å", "Rh2": "1 Ge at 2.55 Å, 7 Ti at 2.56 to 2.77 Å and 5 Rh at 2.91 to 3.12 Å", "Ge": "8 Rh (4 at 2.55 and 4 at 2.67 Å) and 4 Ti (2 at 2.94 and 2 at 3.12 Å)"}, "lowest_mixture_of_other_formulas": [{"formula": "Ti9Rh11", "space_group": "I4/m", "share_of_atoms": 0.733, "formation_energy_eV_per_atom": -0.842, "structure_is_from": "our own calculations"}, {"formula": "TiRhGe", "space_group": "Ima2", "share_of_atoms": 0.24, "formation_energy_eV_per_atom": -0.833, "structure_is_from": "the Materials Project"}, {"formula": "Ti2Rh5Ge", "space_group": "Pbam", "share_of_atoms": 0.027, "formation_energy_eV_per_atom": -0.847, "structure_is_from": "Alexandria"}], "energy_above_that_mixture_meV_per_atom": 23}, "notes_on_the_results": {"notes": ["DFT reaches this structure both by itself and after a learned potential has taken the relaxation's first steps. No distortion of lower symmetry was looked for, except any that an order of spins or orbitals brings, so the crystal may be unstable against one."]}, "run_times": {"relaxation_and_ground_state": ["The learned potential PET-MAD, first guess at the structure, which DFT may not use (12 atoms): 16 s on 4 vCPUs (AMD EPYC).", "r²SCAN single point, 3 runs (12 atoms): from 18 s to 27 s (both of those: 54 k-points, spin-polarised) on 4 vCPUs (AMD EPYC), summing to 64 s.", "r²SCAN single point, 36 runs: from 9 s (12 atoms, 192 k-points, spin-polarised, light settings) to 71 s (24 atoms, 288 k-points, spin-polarised) on 16 vCPUs (AMD EPYC), summing to 17 min.", "r²SCAN relaxation, 7 runs: from 19 s (12 atoms, 90 k-points, spin-polarised, 6 steps) to 93 s (24 atoms, 288 k-points, spin-polarised, 4 steps) on 16 vCPUs (AMD EPYC), summing to 6.7 min.", "r²SCAN single point, 8 runs (24 atoms, 96 k-points, spin-polarised, light settings): 44 to 59 s each on 16 vCPUs (AMD EPYC), summing to 6.9 min.", "r²SCAN single point with band energies (24 atoms, 288 k-points, bands at 176 k-points, spin-polarised): 2.2 min on 16 vCPUs (AMD EPYC).", "Together these used 8.8 vCPU-hours."]}}